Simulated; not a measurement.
{"formula": "La3NiAl", "space_group": "P4_2/mnm", "property": "Bader charges", "method": {"name": "r²SCAN, with Bader's analysis of the density", "program": "our DFT code", "known_error": "In our tests on over 100 crystals, our DFT code's and VASP's mean charges of an element differed by 0.01 e in the median, and by about 0.3 e at most, in perchlorates, where our DFT code's match a calculation with all the electrons."}, "notes": ["Sites are numbered by element in the order of the structure's list, and are given only where an element's atoms differ by 0.05 e or more.", "A Bader charge is not an oxidation state: in a salt it's usually smaller, and in an alloy it also counts how the atoms share the space.", "Our own script averages the atoms' charges, and gives any maximum of the density on a bond between two like atoms of a non-metal or metalloid to those atoms.", "Electrons between the atoms, as in an electride, count as an atom's unless the density has a maximum there."], "caution": "The crystal's structure or ground state is in some doubt; see the notes after the results.", "structure": {"cell": {"a": 10.87, "c": 4.604}, "sites": [["La", "4f", 0.108, 0.108, 0], ["La", "8i", 0.1829, 0.4829, 0], ["Ni", "4f", 0.4169, 0.4169, 0], ["Al", "4g", 0.1884, 0.8116, 0]], "relaxed_in": "r²SCAN", "starting_structure": "a calculated one from the Alexandria database"}, "values": {"mean_charges_e": {"La": 0.71, "Ni": -1.21, "Al": -0.92}, "charges_of_unlike_sites_e": {"La1": 0.98, "La2": 0.57}, "mean_basin_volumes_Å3": {"La": 28.7, "Ni": 20.0, "Al": 29.8}}, "ground_state": {"method": "r²SCAN", "program": "our DFT code", "energy_above_hull_meV_per_atom": 63, "magnetic_order": "ferromagnetic", "kind_of_order_is_decided_in_this_method": false}, "notes_on_the_results": {"notes": ["The remaining notes are on the crystal's structure and ground state.", "DFT often gives a metal weak moments that the real one lacks, so this one's may not be real."]}, "run_times": {"this_property": ["Our DFT code, r²SCAN single point with Bader charges (20 atoms, 192 k-points, spin-polarised): 2.2 min on 16 vCPUs (Intel Xeon)."]}}